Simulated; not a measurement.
{"formula": "SrMgSnSe4", "space_group": "Fdd2", "property": "relaxed structure and ground state", "method": {"name": "PBE", "program": "dft", "in_general": "The crystal is relaxed with density functional theory in a plane-wave PAW code, using PBE, a GGA functional, with spin. DFT starts from a learned potential's guess (PET-MAD or PET-OMat) where that lies near the starting structure, and from the starting structure too where the guess goes far. A few collinear magnetic orders are tried wherever a moment survives, and the relaxation keeps the starting symmetry unless such an order lowers it. All this is at 0 K, for perfectly ordered crystals, without zero-point energy, spin–orbit coupling, a Hubbard U or long-range dispersion forces."}, "values": {"volume_Å3_per_atom": 29.82, "density_g_per_cm3": 4.35, "formation_energy_eV_per_atom": -1.106, "band_gap_eV": 1.81, "least_direct_gap_eV": 1.81, "magnetic_order": "none"}, "structure": {"cell": {"a": 22.095, "b": 22.32, "c": 13.546}, "sites": [["Sr", "8a", 0, 0, 0], ["Sr", "8a", 0, 0, 0.496], ["Sr", "16b", 0.0022, 0.2473, 0.9975], ["Mg", "16b", 0.0732, 0.3743, 0.2825], ["Mg", "16b", 0.1121, 0.3765, 0.7495], ["Sn", "16b", 0.0696, 0.1251, 0.2068], ["Sn", "16b", 0.1144, 0.1247, 0.7466], ["Se", "16b", 0.0312, 0.1233, 0.8768], ["Se", "16b", 0.032, 0.3758, 0.613], ["Se", "16b", 0.0375, 0.3742, 0.101], ["Se", "16b", 0.0392, 0.1268, 0.3888], ["Se", "16b", 0.1233, 0.2142, 0.6277], ["Se", "16b", 0.1237, 0.0372, 0.6238], ["Se", "16b", 0.1242, 0.0354, 0.128], ["Se", "16b", 0.1242, 0.2138, 0.1246]], "relaxed_in": "PBE", "starting_structure": "a measured one from the Crystallography Open Database", "before_relaxation": {"space_group": "Fdd2", "cell": {"a": 21.76, "b": 21.858, "c": 13.406}, "sites": [["Sr", "8a", 0, 0, 0], ["Sr", "8a", 0, 0, 0.4958], ["Sr", "16b", 0.002, 0.2473, 0.9963], ["Mg", "16b", 0.0738, 0.3746, 0.2809], ["Mg", "16b", 0.1118, 0.3765, 0.7493], ["Sn", "16b", 0.0693, 0.1251, 0.2063], ["Sn", "16b", 0.1148, 0.1246, 0.7467], ["Se", "16b", 0.0317, 0.1232, 0.875], ["Se", "16b", 0.0323, 0.3758, 0.614], ["Se", "16b", 0.0377, 0.3743, 0.1014], ["Se", "16b", 0.0395, 0.1267, 0.3861], ["Se", "16b", 0.1225, 0.2146, 0.6289], ["Se", "16b", 0.1234, 0.037, 0.6249], ["Se", "16b", 0.1241, 0.0352, 0.1288], ["Se", "16b", 0.1236, 0.2144, 0.1262]]}}, "measured": ["Measured at an unlisted temperature: a = 21.760 Å, b = 21.858 Å and c = 13.406 Å (Assoud et al., Chemistry of Materials, 2004; COD 4000405). The relaxed volume is 4.8% larger. In the measured cell, the relaxed fractional coordinates put every atom within 0.04 Å of its measured place."], "notes_on_the_results": {"notes": ["Relaxed SrMgSnSe₄: space group Fdd2, 56 atoms in the primitive cell, 29.82 Å³ per atom, 4.35 g/cm³", "Neighbours: Sr1, Sr2 and Sr3 have 8 Se at 3.24 to 3.40 Å. Mg1 and Mg2 have 4 Se at 2.56 to 2.65 Å [MgSe₄, with angles of 97 to 127°]. Sn1 and Sn2 have 4 Se at 2.55 to 2.59 Å [SnSe₄, with angles of 100 to 122°]. Se1, Se2, Se3, Se4, Se5, Se6, Se7 and Se8 have 1 Sn at 2.55 to 2.59 Å, 1 Mg at 2.56 to 2.65 Å and 2 Sr at 3.24 to 3.40 Å. The shortest Mg–Sn distance is 3.34 Å.", "Formation energy: −1.106 eV per atom, from fcc Sr (space group Fm-3m), hcp Mg (space group P6_3/mmc), grey Sn (space group Fd-3m) and trigonal Se (space group P3_121).", "Magnetism: no moments survive from a start with parallel spins.", "Band gap (PBE): 1.81 eV, direct, at Γ."]}, "run_times": {"this_calculation": ["The learned potential PET-MAD, first guess at the structure, which DFT may not use (56 atoms): 12 s on 4 vCPUs (Intel Xeon).", "PBE single point, 2 runs (56 atoms): 49 s (3×3×3 k-mesh) and 59 s (9 k-points, spin-polarised) on 16 vCPUs.", "PBE relaxation (56 atoms, 9 k-points, 7 steps): 67 s on 16 vCPUs (Intel Xeon).", "PBE single point with band energies, 2 runs (56 atoms, 9 k-points): 43 s (bands at 4 k-points) and 1.7 min (bands at 12 k-points) on 16 vCPUs.", "Together these used 86 vCPU-minutes."]}}